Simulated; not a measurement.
{"formula": "Fe10O9F11", "space_group": "Pm", "property": "magnetic ground state among collinear orders", "method": {"name": "r²SCAN+U (U = 2.5 eV on Fe)", "program": "dft", "known_error": "On oxides and halides with a U in our tests, it told rightly whether a magnet has a net moment or is an antiferromagnet in 158 of 184, missed measured ordered moments by 0.3 μB on average, and gave an order to 10 of 11 that really have none. Its competing phases and elements may have used any of our builds. Put on one zero, their energies agreed within 0.13 meV per atom in nine of ten, but about one magnetic run in fifty ended in another state."}, "notes": ["The moments are spins alone, and a site's is that within a sphere whose radius is about 0.4 of its atom's shortest bond.", "A label such as Fe1 counts that element's sites, in the structure's order.", "In our tests on five chlorides and bromides, the gap in r²SCAN with a U was up to 1.5 eV too narrow. We have tested no fluoride, whose gap may be several eV too narrow."], "caution": "Some of these results are doubtful; see the notes after them.", "structure": {"cell": {"a": 4.676, "b": 15.258, "c": 4.686, "beta": 91.66}, "sites": [["Fe", "1a", 0, 0, 0], ["Fe", "1b", 0.4441, 0.5, 0.493], ["Fe", "2c", 0.0352, 0.4016, 0.9948], ["Fe", "2c", 0.4537, 0.2985, 0.5113], ["Fe", "2c", 0.5043, 0.0927, 0.4966], ["Fe", "2c", 0.9591, 0.2073, 0.942], ["O", "1a", 0.301, 0, 0.2968], ["O", "1a", 0.701, 0, 0.6933], ["O", "1b", 0.1878, 0.5, 0.7972], ["O", "2c", 0.176, 0.3018, 0.7917], ["O", "2c", 0.299, 0.3987, 0.3008], ["O", "2c", 0.6695, 0.2015, 0.6667], ["F", "1b", 0.7963, 0.5, 0.1951], ["F", "2c", 0.1874, 0.1096, 0.7821], ["F", "2c", 0.2681, 0.201, 0.2768], ["F", "2c", 0.687, 0.4012, 0.699], ["F", "2c", 0.7824, 0.3029, 0.1828], ["F", "2c", 0.7839, 0.1115, 0.1801]], "relaxed_in": "r²SCAN+U (U = 2.5 eV on Fe)", "starting_structure": "a calculated one from the Materials Project"}, "values": {"magnetic_order": "ferrimagnetic", "kind_of_order_is_decided_in_this_method": true, "net_moment_μB_per_formula_unit": 1.0, "magnetisation_T": 0.035, "site_moments_μB": {"Fe1": -3.33, "Fe2": 3.86, "Fe3": -3.85, "Fe4": 3.88, "Fe5": 3.91, "Fe6": -3.86, "O1": 0.26, "O2": 0.33, "O3": -0.12, "O4": -0.1, "O5": 0.08, "F1": -0.06, "F2": -0.03, "F3": 0.06, "F4": 0.06, "F5": -0.07}, "list_of_orders": [{"order": "the ground state's order (spins opposed in none of the Fe3–Fe6 pairs at 3.02 Å, none of the Fe3–Fe3 pairs at 3.03 Å, none of the Fe4–Fe5 pairs at 3.17 Å, all of the Fe2–Fe3 pairs at 3.37 Å, all of the Fe1–Fe5 pairs at 3.58 Å, all of the Fe5–Fe6 pairs at 3.78 Å, all of the Fe3–Fe4 pairs at 3.83 Å and all of the Fe3–Fe5 pairs at 5.74 Å)", "energy_meV_per_magnetic_atom": -183}, {"order": "spins opposed in half of the Fe3–Fe6 pairs at 3.02 Å, none of the Fe3–Fe3 pairs at 3.03 Å, half of the Fe4–Fe5 pairs at 3.17 Å, all of the Fe2–Fe3 pairs at 3.37 Å, all of the Fe1–Fe5 pairs at 3.58 Å, half of the Fe5–Fe6 pairs at 3.78 Å, half of the Fe3–Fe4 pairs at 3.83 Å and all of the Fe3–Fe5 pairs at 5.74 Å", "energy_meV_per_magnetic_atom": -165}, {"order": "spins opposed in none of the Fe3–Fe6 pairs at 3.02 Å, none of the Fe3–Fe3 pairs at 3.03 Å, all of the Fe4–Fe5 pairs at 3.17 Å, all of the Fe2–Fe3 pairs at 3.37 Å, all of the Fe1–Fe5 pairs at 3.58 Å, none of the Fe5–Fe6 pairs at 3.78 Å, all of the Fe3–Fe4 pairs at 3.83 Å and none of the Fe3–Fe5 pairs at 5.74 Å", "energy_meV_per_magnetic_atom": -165}, {"order": "parallel spins", "energy_meV_per_magnetic_atom": 0}]}, "ground_state": {"method": "r²SCAN+U", "program": "dft", "energy_above_hull_meV_per_atom": 25}, "notes_on_the_results": {"notes": ["By their coarse meshes of k-points, the list's energies can be several meV off.", "Spins are parallel out to 3.18 Å, and opposed in all of the Fe2–Fe3 pairs at 3.33 Å and in all of the Fe4–Fe6 pairs at 3.36 Å. The pairs that F bridges at over 140° are Fe–F–Fe at 3.83 Å (142°), all opposed.", "This is the lowest state found from 87 collinear starts. The list's distances and energies, per Fe, are from rougher runs with fewer k-points, on the structure relaxed from parallel spins. With the two compared states relaxed and with the full k-points, this state lies 196 meV per Fe below parallel spins. The list leaves out further states, from −165 up.", "The electrons with a U may settle in several states, and this is the lowest that a search found in this cell."]}}